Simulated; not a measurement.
{"what": "Modifying a surface, as before an etch: added H, on bare Pt(111)", "coverage": "3 H atoms in the cell, which is 3.7 per nm², or 1/4 for each (1×1) cell of the unreconstructed face", "series": "The coverage changes, through 1, 3, 4, 6, 9, 12, 18 and 24 in the cell.", "method": "Plane-wave PAW DFT in our DFT code, with a smooth cutoff centred on 570 eV, a shifted 4×4 mesh, a dipole correction, and Gaussian smearing of 0.2 eV, extrapolated to zero. Slabs and gases were relaxed in r²SCAN+rVV10. RPBE and rev-vdW-DF2 are single points on the r²SCAN+rVV10 structures and lattice, and of those only rev-vdW-DF2 has dispersion. The cell keeps the untreated lattice, so a modified layer can be strained. Energies have no zero-point, thermal or spin–orbit terms, and none is a barrier. Each slab's energy had a search for lower electronic states, spin-polarised ones included. Each gas is the lowest of a few shapes, in each functional's own lowest spin, which needn't be the measured ground state.", "starting_surface": "Pt₆₀, over 80.1 Å². The slab was cut from the bulk crystal, with 5 atomic layers. The lowest 2 are held at the bulk's places.", "search": "Basin hopping with short anneals, on the learned potentials PET-MAD-XS and PET-MAD-S (1.6), which have no spin, tried 9,388 structures, with the added atoms on the surface, in its bonds and beneath it. The lowest structures at a lower coverage (repeated at other sites) were also tried here, first on a learned potential. The structure shown was missed by this coverage's own search, and made by repeating a lower coverage's changes at other sites. The surface's own atoms could move, but none was added or lost. A structure didn't count if a molecule had come off (but for a hydride that hydrogen bonds hold), if two like added atoms had bonded, if one lay among the held atoms, or if it stood over 6 Å above the starting top. DFT calculated 17 of them and relaxed 16, with PET-MAD-S choosing the optimiser's steps. The lowest in this cell needn't be the real surface's form, nor one that it can reach.", "known_errors": "This kind's check against measurements passed for structures, and missed for energies and levels. In r²SCAN+rVV10, 25 bond lengths of adatoms on metals, Si and Ge were off by a mean 1.3% (0.03 Å), and the commonest site was right in all 30 layers, though for I on Ni(100) the lowest structure was a rebuilt one, and not the measured overlayer. It overbound H, O, Cl and I on metals by a mean 12% of the bond to the free atom (0.41 eV in 14 cases, against a mark of 8%), and by 28% in the four with a halogen. On those 14, rev-vdW-DF2 erred by 12% and RPBE by 5%. They take the lowest calculated coverage, which can be below the measured one. In r²SCAN+rVV10, eight changes of a work function, ionisation energy or electron affinity were off by a mean 38% (0.51 eV, against a mark of 25%), and 11 of 12 measured signs were right. The largest error was 87% (2.6 eV), for O on diamond, where the search found a rebuilt layer that the real surface needn't have. Against nine measured enthalpies of reactions among main-group gases, the bare electronic energies were off by a mean 2% (0.16 eV) in r²SCAN+rVV10, 8% in RPBE, 5% in rev-vdW-DF2 and 2% in HSE06. Against four of tungsten's fluorides, which also lack spin–orbit coupling, r²SCAN+rVV10 overbound by a mean 7% (0.9 eV). Removal energies haven't been checked against measurements, and aren't etch rates. They can jump by several eV between coverages, with how well the hole heals. Of about 1,600 whose remaining atoms another calculation also reached, a fifth were over 10% lower with the rest in its lowest known form. RPBE's removal energies can be far below the others'. In one test each on Si, TiN and HfO₂, relaxing the slabs in RPBE at its own volume raised them by 1, 5 and 19% (up to 0.65 eV), which closed under a fifth of that difference. A second search, twice as hard and from another seed, ended over 0.05 eV a cell above or below the first in 3 of 78 plain overlayers, and in 33 of 76 rebuilt layers. Those 33 differed by a median 3% of the mean reaction energy (0.04 eV), and four by over 10%. On the same structures and one k-point, VASP differed from our DFT code by a mean 0.7% in both 173 reaction energies (0.01 eV) and 100 removal energies (0.03 eV).", "doubts": ["Some of these results are doubtful; see the notes after them."], "lowest_structure_in_r²SCAN+rVV10": "The added atoms lie on the surface, and break none of its back bonds.", "reaction_energies_eV (negative is downhill)": [{"reaction": "1/2 H₂(g) → H(surface)", "mean_from_the_starting_surface": {"r²SCAN+rVV10": -0.59, "RPBE": -0.4, "rev-vdW-DF2": -0.5}, "methods_on_its_sign": "they agree", "mean_from_1_to_3_in_the_cell": {"r²SCAN+rVV10": -0.59, "RPBE": -0.4, "rev-vdW-DF2": -0.5}}, {"reaction": "H(g) → H(surface)", "mean_from_the_starting_surface": {"r²SCAN+rVV10": -2.92, "RPBE": -2.69, "rev-vdW-DF2": -2.93}, "methods_on_its_sign": "they agree"}], "taking_off_an_atom": {"about": "The energy to take one atom of the surface into the gas, alone or with ligands from within 5 Å. PET-MAD-S ranked up to 12 unlike atoms that have enough within that reach, mostly with only their own and the nearest others, and DFT relaxed what the easiest of those left behind. That had no further search, so each value is an upper bound on its reaction's energy in this cell. A lone atom was taken from a modified site. Bonds and moves are net changes, since a like atom can drop into the hole. Only these products were tried.", "from_this_surface": [{"leaves_as": "PtH(g)", "its_unpaired_electrons_in_r²SCAN+rVV10": 1, "energy_eV": {"r²SCAN+rVV10": 6.59, "RPBE": 5.02, "rev-vdW-DF2": 6.17}, "methods_on_the_sign": "they agree", "bonds_cut": {"Pt–Pt": 9, "Pt–H": 1}, "its_ligands": "It had none of its 1 ligand, and took 1 from other atoms.", "atoms_tried": 2, "largest_move_of_the_rest_Å": 0.21, "doubts": ["Some of these results are doubtful; see the notes after them."], "notes_on_the_results": {"doubts": ["It's magnetic in r²SCAN+rVV10 (7.4 μB over all atoms) but hardly or not at all in RPBE, so that may be r²SCAN's known excess of magnetism."]}}], "from_the_starting_surface": [{"leaves_as": "Pt(g)", "its_unpaired_electrons_in_r²SCAN+rVV10": 2, "energy_eV": {"r²SCAN+rVV10": 7.4, "RPBE": 5.82, "rev-vdW-DF2": 7.03}, "methods_on_the_sign": "they agree", "bonds_cut": {"Pt–Pt": 9}, "atoms_tried": 1, "largest_move_of_the_rest_Å": 0.11, "doubts": ["Some of these results are doubtful; see the notes after them."], "notes_on_the_results": {"doubts": ["It's magnetic in r²SCAN+rVV10 (11.0 μB over all atoms) but hardly or not at all in RPBE, so that may be r²SCAN's known excess of magnetism."]}}]}, "the_modified_layer": {"about": "All in r²SCAN+rVV10, as means over each group. For the surface's own atoms, two numbers are the values before and after the modification. Bonds are judged by distance. A back bond joins two of the starting surface's atoms, other than H and terminal groups, and counts as broken once it's 25% longer or another atom has gone into it. ICOHP (more negative for a stronger covalent bond, and not a bond energy) and the bond order ICOBI come from our DFT code's own, still provisional projection, and compare only between bonds of the same elements. Bader's charges are left out where their basins are in doubt. Löwdin's depend on the projection, and show only trends.", "added_atoms": [{"atoms": "3 H, bonded to 1 Pt", "height_over_those_Å": 1.54, "Bader_charge_e": 0.03, "Löwdin_charge_e": -0.04, "H–Pt": {"length_Å": 1.543, "ICOHP_eV": -3.85, "ICOBI": 0.65}}], "lowest_and_highest_added_atom_over_the_starting_top_Å": [1.67, 1.67], "mean_distance_to_the_nearest_like_added_atom_Å": {"H": 5.55}, "the_surface's_atoms": [{"atoms": "3 Pt, bonded to 1 H of the added atoms", "rise_Å": 0.13, "Bader_charge_e": [-0.05, -0.03], "change_of_Löwdin_charge_e": 0.12, "size_of_the_Hirshfeld_moment_μB": [0.18, 0.04], "back_bonds_an_atom": {"before": 9.0, "kept": 9.0}, "kept_back_bonds": {"to": "Pt", "length_Å": [2.782, 2.81], "ICOHP_eV": [-1.08, -0.99], "ICOBI": [0.184, 0.158]}}], "broken_back_bonds_in_the_cell": 0, "the_cell's_net_and_summed_absolute_moments_μB": {"before": [14.55, 14.5], "after": [10.92, 10.9]}}, "levels_eV": {"work_function_before_and_after": {"r²SCAN+rVV10": [5.79, 5.6], "RPBE": [5.5, 5.33], "rev-vdW-DF2": [5.93, 5.7]}, "its_change": {"r²SCAN+rVV10": -0.19, "RPBE": -0.17, "rev-vdW-DF2": -0.22}}, "other_structures": {"others_that_r²SCAN+rVV10_relaxed_to_within_0.01_to_0.2_eV_a_cell": 9, "some_with_other_sites_or_bonds (which needn't be the next lowest)": [{"r²SCAN+rVV10_energy_above_this_one_eV_a_cell": 0.06, "added_atoms": "2 H bonded to 1 Pt; 1 H bonded to 3 Pt, in an fcc hollow. Broken bonds of the surface's own: 0."}, {"r²SCAN+rVV10_energy_above_this_one_eV_a_cell": 0.09, "added_atoms": "2 H bonded to 3 Pt, in an fcc hollow; 1 H bonded to 1 Pt. Broken bonds of the surface's own: 0."}, {"r²SCAN+rVV10_energy_above_this_one_eV_a_cell": 0.82, "added_atoms": "3 H bonded to 3 Pt. Broken bonds of the surface's own: 12. New ones: 12."}]}, "structure": {"about": "Relaxed in r²SCAN+rVV10, in Cartesian Å, and without its 36 deepest atoms.", "cell": [[9.615, 0.0, 0.0], [-4.807, 8.327, 0.0], [0.0, 0.0, 29.0]], "added": ["H 1.60 0.00 12.72", "H 6.41 2.77 12.72", "H 1.60 5.55 12.72"], "others": ["Pt -3.21 8.32 11.18", "Pt 6.41 2.77 11.18", "Pt 1.60 5.55 11.17", "Pt -0.80 6.94 11.06", "Pt 8.81 1.39 11.06", "Pt 6.40 5.55 11.06", "Pt -0.80 4.16 11.06", "Pt 1.60 8.32 11.06", "Pt 4.00 4.16 11.06", "Pt 4.01 6.93 11.06", "Pt 4.01 1.38 11.06", "Pt 1.60 2.77 11.06", "Pt 0.80 1.38 8.79", "Pt -1.61 8.33 8.79", "Pt 5.61 1.39 8.79", "Pt 3.20 5.55 8.79", "Pt -4.01 6.94 8.79", "Pt 0.80 4.16 8.79", "Pt 5.61 4.16 8.79", "Pt 8.01 2.77 8.78", "Pt 0.80 6.94 8.78", "Pt 3.20 8.32 8.78", "Pt -1.60 5.55 8.78", "Pt 3.20 2.77 8.78"]}, "notes_on_the_results": {"doubts": ["It's magnetic in r²SCAN+rVV10 (10.9 μB over all atoms) but hardly or not at all in RPBE, so that may be r²SCAN's known excess of magnetism.", "Of the starting surface: It's magnetic in r²SCAN+rVV10 (14.5 μB over all atoms) but hardly or not at all in RPBE, so that may be r²SCAN's known excess of magnetism."]}, "run_times": ["r²SCAN+rVV10 relaxation of the starting surface in our DFT code, with other functionals' single points (60 atoms): 2,117 s on 16 vCPUs (AMD EPYC).", "r²SCAN+rVV10 relaxations of a gas in our DFT code, with other functionals' single points, 4 runs (1 to 2 atoms): 29 to 1,195 s each on 8 vCPUs (AMD EPYC).", "relaxations with the treatment undone, on the learned potential PET-MAD-S (1.6): 19 s on 32 vCPUs (Intel Xeon 6975P-C).", "r²SCAN+rVV10 relaxations of the surfaces that products leave behind, in our DFT code, with other functionals' single points, 3 runs (59 to 61 atoms): 1,170 to 2,688 s each on 32 vCPUs (AMD EPYC, AMD EPYC 9755, Intel Xeon 6975P-C).", "basin hopping on the learned potentials PET-MAD-XS and PET-MAD-S (1.6), 2 runs (63 atoms): 562 to 711 s each on 16 vCPUs (AMD EPYC, Intel Xeon).", "r²SCAN+rVV10 relaxations of a coverage's candidates in our DFT code, with other functionals' single points, 2 runs (63 atoms): 2,228 to 6,314 s each on 32 vCPUs (AMD EPYC, AMD EPYC 9755).", "relaxations with a learned potential, and not DFT (63 atoms): 1 s on one shared H100."]}